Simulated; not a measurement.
{"formula": "MnIr3Zn2", "space_group": "Cmmm", "property": "plasma frequency and Fermi velocity", "method": {"name": "r²SCAN", "program": "The DFT code and BoltzTraP2 26.3.1", "known_error": "In our tests on 28 metals, its plasma frequencies missed the measured ones by 13% in the median and were mostly too high, most of all in the magnets Fe and FeSn, at 1.7 and 2.6 times the measured."}, "notes": ["BoltzTraP2 interpolated the bands from 12751 irreducible k-points. The sums over the Fermi surface are at 300 K, without spin–orbit coupling. The plasma frequency is Drude's, unscreened. All electrons are taken to have one mean free path λ, which isn't calculated. Correlations that make electrons heavier are left out.", "These are the figures of the magnetic order that is given, and can change much with that order.", "The remaining notes are on the crystal's structure and ground state.", "r²SCAN can give a metal moments that are too large, or that the real one lacks, and can choose the wrong order."], "values": {"plasma_frequency_eV": 3.11, "rms_fermi_velocity_1e5_m_per_s": 2.99, "resistivity_times_mean_free_path_1e-16_ohm_m2": 19.4, "lowest_plasma_frequency_eV": 2.34, "highest_plasma_frequency_eV": 3.85, "resistivity_times_mean_free_path_along_best_axis_1e-16_ohm_m2": 12.5, "resistivity_times_mean_free_path_along_worst_axis_1e-16_ohm_m2": 36.5}, "structure": {"cell": {"a": 4.255, "b": 12.753, "c": 5.983}, "sites": [["Mn", "4i", 0, 0.1647, 0], ["Ir", "4k", 0, 0, 0.2488], ["Ir", "8n", 0, 0.3315, 0.2478], ["Zn", "2b", 0.5, 0, 0], ["Zn", "2c", 0.5, 0, 0.5], ["Zn", "4j", 0, 0.1664, 0.5]], "relaxed_in": "r²SCAN", "starting_structure": "a calculated one from the Alexandria database"}, "ground_state": {"method": "r²SCAN", "program": "dft", "energy_above_hull_meV_per_atom": 25, "magnetic_order": "antiferromagnetic"}, "notes_on_the_results": {"notes": ["The plasma frequency is 3.85 eV along a, 2.94 along b and 2.34 along c, with a root mean square of 3.11. On their own k-mesh, these sums have 0.56 states per eV and atom at the Fermi level.", "The resistivity times λ is 12.5 × 10⁻¹⁶ Ω m² along a, 21.1 along b and 36.5 along c, with a harmonic mean of 19.4."]}, "run_times": {"this_property": ["r²SCAN single point with band energies, 85 runs (24 atoms, 288 k-points, spin-polarised): from 46 s (bands at 44 k-points) to 7.0 min (bands at 304 k-points) on 16 vCPUs, summing to 3.2 h.", "BoltzTraP2, band interpolation and Boltzmann transport, 5 runs (24 atoms): from 5 s (24 bands, 44 irreducible k-points) to 39 s (26 bands, 2,106 irreducible k-points) on 4 vCPUs (AMD EPYC), summing to 66 s.", "BoltzTraP2, band interpolation and Boltzmann transport, 2 runs (24 atoms, 26 bands): 1.7 min (5,494 irreducible k-points) and 12 min (12,751 irreducible k-points) on 32 vCPUs (Intel Xeon).", "Together these used 59 vCPU-hours."]}}